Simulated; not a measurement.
{"material": "amorphous Cu₅₉Zr₄₁", "nominal_atomic_percent": {"Cu": 59.0, "Zr": 41.0}, "how_its_cells_were_made": "The learned potential PET-MAD-S 1.6 cooled 6 melts of about 100 atoms (starting temperature 1800 to 1900 K) at 14 to 15 K/ps, with its pressure corrected to DFT's, to 45% of their starting temperature, and then to 300 K in a few ps. VASP, in r²SCAN at one k-point, without spin, then relaxed each glass's atoms and volume at 0 K. So fast a quench leaves more disorder than a real glass has, and the composition may really crystallise or unmix.", "cell": "Number 6 of 6. One cell's values scatter about the glass's.", "atoms_in_the_cell": {"Cu": 60, "Zr": 42}, "structure": {"method": "A learned potential's quench, relaxed in r²SCAN by VASP.", "cubic_cell_side_angstrom": 11.852, "positions_angstrom": {"Cu": [[2.05, 1.01, 2.79], [8.43, 4.98, 5.21], [7.82, 2.59, 5.91], [11.3, 4.72, 9.4], [8.1, 8.92, 2.11], [7.59, 5.07, 7.55], [11.32, 11.06, 0.67], [3.32, 4.15, 6.39], [9.94, 11.78, 8.42], [6.46, 2.45, 3.27], [2.45, 7.88, 6.92], [0.11, 7.42, 3.44], [11.31, 7.86, 9.92], [7.06, 2.11, 10.71], [3.41, 2.09, 4.83], [9.27, 11.27, 2.1], [8.15, 10.09, 11.85], [6.19, 10.39, 6.96], [5.69, 8.68, 8.76], [11.05, 3.11, 11.2], [8.14, 11.72, 6.69], [11.85, 11.38, 9.84], [2.76, 4.17, 3.99], [5.59, 1.49, 1.06], [9.77, 6.42, 8.34], [3.43, 4.7, 11.4], [11.29, 5.92, 1.78], [3.5, 8.5, 1.44], [3.98, 6.19, 4.76], [3.46, 4.35, 8.93], [0.95, 4.67, 0.16], [3.19, 7.19, 11.4], [2.26, 0.22, 9.68], [7.85, 0.43, 4.29], [10.09, 9.99, 10.37], [10.42, 9.43, 3.37], [1.03, 9.17, 8.42], [4.9, 6.31, 0.9], [10.85, 4.96, 4.16], [1.69, 3.29, 10.14], [6.63, 6.59, 5.02], [2.58, 8.15, 4.1], [4.87, 4.89, 2.85], [1.2, 4.3, 7.69], [3.43, 8.33, 9.28], [5.74, 10.8, 4.59], [10.12, 11.04, 5.56], [6.3, 11.74, 11.29], [0.82, 7.21, 0.21], [10.22, 7.03, 5.76], [4.59, 0.76, 3.22], [7.31, 4.89, 2.98], [4.38, 10.8, 10.09], [10.16, 1.5, 6.3], [10.52, 6.0, 11.31], [8.0, 1.65, 1.47], [4.17, 10.0, 3.05], [0.11, 6.96, 7.5], [5.62, 0.62, 8.66], [10.54, 1.56, 1.51]], "Zr": [[5.74, 7.75, 2.89], [0.44, 3.41, 2.56], [5.78, 3.37, 8.34], [10.43, 8.54, 0.8], [1.27, 5.84, 5.39], [9.46, 4.08, 1.21], [3.52, 10.48, 7.69], [6.28, 3.95, 0.65], [5.53, 8.96, 11.58], [1.08, 1.26, 0.07], [0.43, 9.18, 5.45], [5.59, 6.05, 10.19], [4.2, 1.99, 10.61], [8.08, 9.51, 4.69], [0.72, 2.52, 5.42], [1.67, 6.31, 9.53], [9.13, 6.78, 3.37], [2.37, 6.16, 2.14], [1.31, 9.7, 2.29], [6.57, 11.09, 2.1], [8.37, 7.83, 10.09], [8.49, 4.5, 10.11], [10.16, 9.15, 7.71], [11.59, 0.11, 3.6], [3.4, 2.95, 1.6], [8.37, 1.99, 8.37], [1.59, 9.59, 11.02], [4.76, 8.6, 5.65], [0.61, 11.69, 7.05], [2.68, 11.28, 4.86], [3.57, 11.48, 0.81], [11.65, 2.07, 8.76], [5.61, 1.07, 5.99], [9.44, 2.57, 3.86], [5.74, 4.11, 5.27], [2.9, 1.9, 7.67], [7.56, 7.7, 7.19], [9.43, 0.73, 11.12], [7.81, 6.56, 0.56], [7.51, 10.6, 9.18], [4.62, 6.27, 7.48], [10.37, 4.32, 6.8]]}}, "density": {"method": "The volume that VASP's r²SCAN gave after the learned potential's quench.", "known_error": "Against 31 measured amorphous metals it was 3% high on average, and its root-mean-square error in a change was 9%.", "g_per_cm3": 7.62}, "resistivity": {"method": "Calculated by the Kubo–Greenwood formula, in r²SCAN without spin, by our plane-wave PAW DFT code, at 500 eV on a shifted 3×3×3 mesh. The formula's delta function is broadened to a half-width of 0.1 eV at 1/e of its height. The conductivity is averaged over the axes. The structure is VASP's relaxed one, with no thermal motion, so the temperature enters only by the Fermi function. Spin–orbit coupling, localisation beyond the cell, and a real sample's impurities, voids and surfaces are left out.", "known_error": "It narrowly missed our bar on 93 measured amorphous metals with under 40% of Mn, Fe and Co. It was about 10% low on average, and the root-mean-square error of the logarithm was 26% (32% among films), against 53% for one constant. By a split made afterwards, the 71 that are based on transition metals give 21% against 28%, with 83% of clearly different pairs in the right order, where our bar is 85%. All ten that measure over 300 µΩ cm came out at 0.4 to 0.7 of that. Only one of the 93 held nitrogen, and none was a boride or phosphide of an early transition metal.", "cautions": ["Some of these results are doubtful; see the notes after them."], "at_300_k_microohm_cm": 174.0, "at_other_broadenings_microohm_cm": {"0.05 eV": 184.0, "0.2 eV": 166.0, "0.4 eV": 162.0}, "notes_on_the_results": {"cautions": ["In this cell, the program found no broadening at which the conductivity is level at 300 K.", "Among the checked alloys that were calculated at 100 to 200 µΩ cm, one constant did as well as this method (22%), so a small difference from another such alloy may not be real."]}}, "density_of_states": {"method": "Our sums over the same levels, in r²SCAN without spin, by our plane-wave PAW DFT code, each broadened by exp(−x²/s²) with s = 0.15 eV, and counting both spins.", "known_error": "It wasn't checked against measurements. A measured Sommerfeld coefficient is larger than the bare one, by the electrons' coupling to vibrations and spins.", "at_the_fermi_level_per_ev_and_atom": 0.72}, "run_times": ["r²SCAN ground state and Kubo–Greenwood sums in our DFT code (102 atoms): 372 s on 16 vCPUs (AMD EPYC)."]}